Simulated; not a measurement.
{"formula": "HfSn(BO3)2", "space_group": "R-3", "property": "large polarons", "method": {"name": "r²SCAN, by Fröhlich's model and Feynman's solution of it, from the band masses, the Born charges and the vibrations at Γ", "program": "dft", "known_error": "In our tests on six simple semiconductors and halides, the electrons' coupling lay within 20% of the value that follows from measurements in five (listed by Devreese, arXiv:cond-mat/0004497) and was half of it in CuCl (whose measured phonon we took from memory), and holes, edges of d or f bands and compounds of Pb, Bi or Po weren't tested."}, "notes": ["Spin–orbit coupling is left out. Where an edge is made of the levels of Hf or Sn, other than s levels, it can change that carrier's mass severalfold, and the other values change with the mass.", "Masses are in electron masses, at the polar phonons' energy from each band edge, and α is the Fröhlich coupling. The model leaves out short-range forces, which can trap a carrier whatever its α.", "Here k is in the reciprocal vectors of the cell that is given.", "The remaining notes are on the crystal's structure and ground state.", "The gap in r²SCAN is typically 20 to 30% too narrow, by our tests."], "structure": {"cell": {"a": 5.029, "c": 16.495}, "sites": [["Hf", "3a", 0, 0, 0], ["Sn", "3b", 0, 0, 0.5], ["B", "6c", 0, 0, 0.2599], ["O", "18f", 0.0368, 0.4246, 0.4076]], "relaxed_in": "r²SCAN", "starting_structure": "a guess, made by putting other elements into a structure that a learned potential had relaxed, and scaling its cell"}, "values": {"electron_frohlich_coupling": 4.37, "electron_polaron_binding_meV": 231, "electron_polaron_mass_m_e": 3.8, "hole_frohlich_coupling": 4.97, "hole_polaron_binding_meV": 265, "hole_polaron_mass_m_e": 6.2, "mean_longitudinal_polar_phonon_meV": 49}, "ground_state": {"method": "r²SCAN", "program": "dft", "energy_above_hull_meV_per_atom": 68, "magnetic_order": "none"}, "notes_on_the_results": {"notes": ["ε∞ is 4.12 and ε₀ is 73.8, and 1/ε∞ − 1/ε₀, as a mean over directions, is 0.228. The longitudinal polar modes that screen most lie between 15 and 166 meV. One mean stands for them only roughly.", "Electrons, at the zone-boundary point k = (0.5, 0, 0.5): the conductivity mass is 1.1, and α uses ⟨√m⟩² = 1.2. Summed over the polar modes, α is 4.37, and with a mean phonon of 50 meV the length √(ħ/2mω) is 8.1 Å. The polaron is bound by 231 meV, and its mass is 3.8. With the band's anisotropy, the coupling adds to the polaron's mass, to first order, as α = 5.12 would in a round band. By direction and band, the masses run from about 0.57 to 3.6 or more, so one mass stands for them only roughly. Another valley at the zone-boundary point k = (0, 0, 1.5), 0.08 eV further from the gap, is left out.", "Holes, at a point near k = (0.27, 0.13, 0.65): the conductivity mass is 1.6, and α uses ⟨√m⟩² = 1.5. Summed over the polar modes, α is 4.97, and with a mean phonon of 50 meV the length √(ħ/2mω) is 7.1 Å. The polaron is bound by 265 meV, and its mass is 6.2.", "Each band within 0.12 eV of an edge is calculated out to 0.4 Å⁻¹ from it, and interpolated smoothly between the calculated directions. The conductivity mass is from the carriers' mean squared speed in those bands, by Boltzmann's weights. Their kT is set to two fifths of the phonons' energy, so that a parabolic band's current would be carried at that energy.", "For the coupling and the range of masses, a band is taken as a parabola in each direction, which understates α and the polaron's mass where it flattens further out. Where it doesn't reach the phonons' energy, the parabola is fitted where it comes nearest to that, and is rough. In the coupling, a split-off band counts by its Boltzmann factor at 300 K, or is left out if it's over 0.04 eV away and flat in some direction. A polaron's mass is the conductivity mass times the factor that Feynman's whole solution gives for the ellipsoid that best fits its band."]}, "run_times": {"this_property": ["r²SCAN DFPT Γ-point phonons, permittivity and Born charges with their ground state (10 atoms, 81 k-points, further k-points of its own for the field's response): 9 s on 16 vCPUs (AMD EPYC).", "r²SCAN single point with band energies, 2 runs (10 atoms, 81 k-points): 10 s (bands at 189 k-points) and 15 s (bands at 393 k-points) on 16 vCPUs (Intel Xeon).", "r²SCAN single point with band energies, 4 runs (10 atoms, 81 k-points): from 6 s to 8 s (both of those: bands at 10 k-points) on 4 vCPUs (Intel Xeon), summing to 26 s.", "Together these used 11 vCPU-minutes."]}}